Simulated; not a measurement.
{"formula": "Ag", "space_group": "Fm-3m", "property": "relaxed structure and ground state", "method": {"name": "revPBE", "program": "dft", "in_general": "The crystal is relaxed with density functional theory in a plane-wave PAW code, using revPBE, a GGA functional, with spin. DFT starts from a learned potential's guess (PET-MAD or PET-OMat) where that lies near the starting structure, and from the starting structure too where the guess goes far. A few collinear magnetic orders are tried wherever a moment survives, and the relaxation keeps the starting symmetry unless such an order lowers it. All this is at 0 K, for perfectly ordered crystals, without zero-point energy, spin–orbit coupling, a Hubbard U or long-range dispersion forces."}, "values": {"volume_Å3_per_atom": 18.42, "density_g_per_cm3": 9.72, "formation_energy_eV_per_atom": 0.0, "band_gap_eV": 0.0, "magnetic_order": "none"}, "structure": {"cell": {"a": 4.192}, "sites": [["Ag", "4a", 0, 0, 0]], "relaxed_in": "revPBE", "starting_structure": "a measured one from the Crystallography Open Database", "before_relaxation": {"space_group": "Fm-3m", "cell": {"a": 4.086}, "sites": [["Ag", "4a", 0, 0, 0]]}}, "measured": ["Measured at 293 K: a = 4.086 Å (Suh et al., Journal of Materials Science, 1988; COD 9013045). The relaxed volume is 8.0% larger."], "notes_on_the_results": {"notes": ["Relaxed Ag: space group Fm-3m, 1 atom in the primitive cell, 18.42 Å³ per atom, 9.72 g/cm³", "Neighbours: Ag has 12 Ag at 2.96 Å [cuboctahedron].", "Formation energy: 0.000 eV per atom, from fcc Ag (space group Fm-3m).", "Magnetism: no moments. No lower state came from starting with parallel spins.", "Band gap (revPBE): none, so it is a metal. The density of states at the Fermi level, averaged over about 0.1 eV, is 0.28 per eV per atom."]}, "run_times": {"this_calculation": ["revPBE single point, 3 runs (1 atom): from 1 s (8×8×8 k-mesh, spin-polarised) to 4 s (14×14×14 k-mesh, spin-polarised, light settings) on 4 vCPUs, summing to 6 s.", "revPBE relaxation, 2 runs (1 atom): 4 s (17×17×17 k-mesh, 5 steps) and 7 s (22×22×22 k-mesh, 4 steps) on 4 vCPUs.", "revPBE single point with band energies (1 atom, 13×13×13 k-mesh, bands at 332 k-points): 2 s on 4 vCPUs (AMD EPYC).", "Together these used 76 vCPU-seconds."]}}